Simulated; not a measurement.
{"formula": "EuHg", "space_group": "Pm-3m", "property": "relaxed structure and formation energy", "method": {"name": "r²SCAN", "program": "our DFT code", "known_error": "On alloys and other crystals with few anions or none in our tests, it missed measured formation enthalpies by 0.05 eV per atom and volumes by 1.5% on average. Its competing phases and elements may have used one too. Put on one zero, their energies agreed within 0.13 meV per atom in nine of ten, but about one magnetic run in fifty ended in another state."}, "notes": ["A learned potential took the relaxation's first steps, and DFT finished it. No distortion of lower symmetry was looked for, except any that an order of spins or orbitals brings, so the crystal may be unstable against one.", "The values with spin–orbit coupling rest on a further run, with no atom moved and the spins started along c. All the others leave it out. In our tests on six compounds, our DFT code and VASP differed by 0.01 eV per atom on average in the coupling's effect on the formation energy.", "The hull is built from a list of measured and predicted phases of these elements, in the same method. Most of those were relaxed by a learned potential and then loosely by DFT, which in a few left the potential's cell as it was.", "The states at the Fermi level are averaged over about 0.1 eV.", "Our list of phases has no other structure of this formula, so none was compared.", "r²SCAN puts Eu's filled 4f levels too high, which narrows the gap of a compound of divalent Eu or closes it, and its volume can be 5% too small.", "r²SCAN can choose the wrong magnetic order in a metal."], "caution": "Some of these results are doubtful; see the notes after them.", "values": {"formation_energy_eV_per_atom": -0.629, "energy_above_hull_meV_per_atom": 0, "cohesive_energy_eV_per_atom": 1.95, "band_gap_eV": 0.0, "states_at_fermi_level_per_eV_per_atom": 0.69, "unenhanced_sommerfeld_coefficient_mJ_per_K2_per_mol_of_atoms": 1.61, "density_g_per_cm3": 10.19, "volume_Å3_per_atom": 28.73, "magnetic_order": "antiferromagnetic", "kind_of_order_is_decided_in_this_method": true, "net_moment_μB_per_formula_unit": 0.0, "formation_energy_with_spin_orbit_eV_per_atom": -0.689, "band_gap_with_spin_orbit_eV": 0.0, "states_at_fermi_level_with_spin_orbit_per_eV_per_atom": 0.82, "dimensions_of_bonding": 3, "is_polar": false, "nearest_neighbours_Å": {"Eu–Hg": 3.34}, "neighbours": {"Eu": "8 Hg at 3.34 Å and 6 Eu at 3.86 Å", "Hg": "8 Eu at 3.34 Å [cube]"}, "shortest_distances_of_other_pairs_Å": {"Hg–Hg": 3.86}, "lowest_mixture_of_other_formulas": [{"formula": "Eu3Hg2", "space_group": "P4/mbm", "share_of_atoms": 0.625, "formation_energy_eV_per_atom": -0.487, "structure_is_by_analogy": true}, {"formula": "EuHg2", "space_group": "P6/mmm", "share_of_atoms": 0.375, "formation_energy_eV_per_atom": -0.555, "structure_is_from": "the Materials Project"}], "energy_above_that_mixture_meV_per_atom": -117}, "measured": ["Measured at an unlisted temperature: a = 3.880 Å (Iandelli and Palenzona, Journal of the Less-Common Metals 9, 1, 1965; COD 1524578). The relaxed volume is 1.6% smaller.", "Measured: volume 29.21 Å³/atom (diffraction)."], "structure": {"cell": {"a": 3.859}, "sites": [["Eu", "1a", 0, 0, 0], ["Hg", "1b", 0.5, 0.5, 0.5]], "relaxed_in": "r²SCAN", "before_relaxation": {"source": "a measured one from the Crystallography Open Database", "space_group": "Pm-3m", "cell": {"a": 3.88}, "sites": [["Eu", "1a", 0, 0, 0], ["Hg", "1b", 0.5, 0.5, 0.5]]}}, "notes_on_the_results": {"notes": ["The formation energy is relative to distorted bcc Eu (antiferromagnetic in r²SCAN) and solid Hg.", "The relaxed crystal is itself among the listed phases, one from the Materials Project, and the Materials Project or the COD lists a sample in its space group.", "In its magnetic order, a distortion strains the crystal by up to 1.2%, which is averaged out in the structure that is given."]}, "run_times": {"relaxation_and_ground_state": ["Our DFT code, r²SCAN single point, 8 runs (spin-polarised): from 5 s (2 atoms, 256 k-points) to 17 s (4 atoms, 864 k-points, light settings) on 4 vCPUs (AMD EPYC), summing to 77 s.", "Our DFT code, r²SCAN relaxation, 3 runs (spin-polarised, 4 steps): from 10 s (2 atoms, 1,458 k-points) to 15 s (2 atoms, 3,456 k-points) on 4 vCPUs (AMD EPYC), summing to 38 s.", "Our DFT code, r²SCAN relaxation (4 atoms, 1,782 k-points, spin-polarised, 4 steps): 15 s on 16 vCPUs (AMD EPYC).", "Our DFT code, r²SCAN single point with band energies (4 atoms, 1,782 k-points, bands at 194 k-points, spin-polarised): 10 s on 16 vCPUs (AMD EPYC).", "Our DFT code, r²SCAN single point with density of states (4 atoms, 1,458 k-points, spin-polarised): 10 s on 16 vCPUs (AMD EPYC).", "Our DFT code, r²SCAN+SOC single point with density of states (4 atoms, 1,458 k-points): 4.6 min on 16 vCPUs (AMD EPYC).", "Together these used 90 vCPU-minutes."]}}